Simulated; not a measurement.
{"step": "W(CH3)Br4* → WBr4* + CH3*", "face": "W(110)", "about": "Part of a network of reactions for the thermal atomic layer deposition of W on itself. The slab was cut from the crystal at rev-vdW-DF2's lattice (a = 3.172 Å), and is 6.7 Å thick, with its lowest 50% of atoms held. In rev-vdW-DF2's tests of this slab with Cl, CO and an adatom, a finer k-mesh than the energies' moved an energy of adsorption by up to 0.04 eV (2.1%), a wider cell (where the site was the same) by 0.010 eV (0.5%), and more held layers by 0.02 eV (0.8%), where the percentages are of those energies' mean size.", "method": "Plane-wave PAW DFT in our DFT code. rev-vdW-DF2 made the structures and vibrations, from starts that learned potentials proposed, and r²SCAN+rVV10, optB88-vdW and RPBE are single points on those structures. optB88-vdW is close kin to rev-vdW-DF2, so their agreement shows little, and RPBE has no dispersion, so it binds large fragments too weakly. A star marks what is adsorbed. Each fragment is alone in its cell on a clean face, where a film that grows is crowded and rough. Energies are electronic, with no zero-point energy unless they say so. The slab is W64, with its lowest 32 atoms held, in a cell of 1.14 nm² by 25 Å, with a dipole correction. Its k-mesh is 3×3 for structures and 3×3 for energies, which are extrapolated from a Gaussian smearing of 0.2 eV. Each energy had a search for lower electronic states. rev-vdW-DF2's also tested for a magnet, and the other methods have spin only where it found one. Wavenumbers are with the slab held still, so by the reduced mass the stretch of a bond to one of its atoms is too low, by up to about half where that atom is much the lighter. Reactants and products are each at their lowest found, and apart, from runs that aren't among those timed here. Atoms count as bonded within 1.22 times the sum of their covalent radii plus 0.1 Å, and hollows of different stacking aren't told apart.", "search": "The learned potential PET-MAD began 36 scans and 80 guesses with the bonds half made, and refined the lowest, which it also tried at 24 other places. Another learned potential climbed from 32 copies of the lowest tops. DFT tried 1 of the lowest paths, and a lower one may exist. Moves between sites and conformers are taken to be faster than the step. One calculator jumped between all these structures, which is the likely cause of any warning on its trajectory's energy.", "known_errors": ["Against 15 barriers of small molecules on Ru, Rh, Ir and NiAl, derived from measurements (three are those of functionals that match molecular beams, one of them RPBE), the mean absolute error was 0.41 eV (46% of the mean size) in rev-vdW-DF2, 0.50 (55%) in r²SCAN+rVV10, 0.35 (39%) in optB88-vdW and 0.16 (18%) in RPBE. On average rev-vdW-DF2 put the 7 from the gas 0.56 eV (77%) too low, the 5 splittings on the surface 0.29 eV (31%) too low and the 3 recombinations 0.28 eV (22%) too high. In rev-vdW-DF2, 29 differences between them of over 0.2 eV (0.87 on average) were 58% off, and 86% had the right sign. So rev-vdW-DF2 missed our pass mark (0.2 eV and 25%, with differences under 50% off and 85% right in sign). RPBE met it. Trends between faces are barely tested. No measured case had a halogen, a precursor or a large ligand, or was on Mo or a silicide.", "In all 26 whole reactions that were checked against tabulated enthalpies (of metal halides, carbonyls and RuO₄), all four methods put the way from the gaseous precursor to the film too far uphill, by a mean 1.6 to 1.9 eV a molecule (47% to 57% of the mean size). Their spread doesn't show this error, and how it's shared among the steps is unknown.", "A random 162 steps were searched again on PET-MAD alone, about three times as hard and from another seed. In rev-vdW-DF2 its top was over 0.1 eV lower (about 14% of a typical barrier) in 24, and that much higher in 11. Only 10 of the lower ones were converged saddles that lead to the products, and those were at most 0.5 eV lower.", "As a test of the program alone, VASP made r²SCAN+rVV10 single points on the same structures for 1099 steps of smaller fragments without spin. Its barriers differed from our DFT code's by a mean 0.004 eV (0.6% of their mean size), and by at most 0.03."], "outcome": "The top is a saddle that was converged on DFT's forces, with a negative curvature along its mode. DFT relaxations from its two sides gave the structures before and after it. Those could stop at 0.05 eV/Å, so either may be a shelf and no true minimum.", "top_above_the_reactants_eV": {"rev-vdW-DF2": 0.03, "r²SCAN+rVV10": 0.0, "optB88-vdW": 0.03, "RPBE": 0.04, "range": "0.04 eV, of values near zero (0.03 eV without RPBE)"}, "reaction_energy_eV": {"rev-vdW-DF2": -0.91, "r²SCAN+rVV10": -1.1, "optB88-vdW": -0.84, "RPBE": -0.71, "range": "0.39 eV, 44% of their mean size (0.26 eV without RPBE)", "signs": "agree"}, "rates": {"about": "By transition-state theory, at kT/h over the highest in free energy of the top and the two sides, with no tunnelling, diffusion or count of equivalent paths. Where two fragments meet, a constant is per site, and is to be multiplied by both coverages. The adsorbate's atoms vibrate harmonically on a rigid slab, with imaginary modes and those under 50 cm⁻¹ raised to that, which understates the entropy of what is loosely bound.", "°C": [200, 300, 400], "forward": {"rev-vdW-DF2_zero_point_change_to_the_top_eV": -0.02, "rev-vdW-DF2_prefactor_over_the_top_at_300_°C_per_s": "1.8e+12", "log10_rate_constant_per_s": {"rev-vdW-DF2": [12.2, 12.2, 12.2], "r²SCAN+rVV10": [12.5, 12.4, 12.4], "optB88-vdW": [12.1, 12.1, 12.2], "RPBE": [12.0, 12.0, 12.1], "range": [0.5, 0.4, 0.3], "range_without_RPBE": [0.4, 0.3, 0.2]}}, "backward": {"rev-vdW-DF2_zero_point_change_to_the_top_eV": 0.0, "rev-vdW-DF2_prefactor_over_the_top_at_300_°C_per_s": "3.1e+12", "log10_rate_constant_per_s": {"rev-vdW-DF2": [2.4, 4.2, 5.4], "r²SCAN+rVV10": [0.7, 2.8, 4.2], "optB88-vdW": [3.2, 4.8, 6.0], "RPBE": [4.4, 5.9, 6.8], "range": [3.7, 3.1, 2.6], "range_without_RPBE": [2.5, 2.0, 1.8]}}}, "in_rev-vdW-DF2": {"apart": {"W(CH3)Br4*": "W to 4 W; Br to 2 W (×2); Br to 1 W; C to 1 W", "WBr4*": "W to 4 W; Br to 1 W (×2); Br to 3 W (×2)", "CH3*": "C to 3 W"}, "along_the_path": {"before": {"eV_against_the_top_on_the_structures_mesh": -0.02, "parting_W1–C6_Å": 2.37, "bonded": "W to 4 W; Br to 3 W; Br to 1 W; Br to 2 W; C to 1 W"}, "top": {"eV_against_the_top_on_the_structures_mesh": 0.0, "parting_W1–C6_Å": 2.49, "bonded": "W to 4 W; Br to 3 W; Br to 1 W; Br to 2 W; C to 1 W"}, "after": {"eV_against_the_top_on_the_structures_mesh": -1.51, "parting_W1–C6_Å": 4.05, "bonded": "W to 4 W; Br to 3 W (×2); Br to 1 W; C to 3 W"}}, "at_the_top": {"bonds_to_the_slab_Å": {"W1–W(s)": [2.65, 2.73, 2.77, 3.31], "Br2–W(s)": [2.7, 2.74, 3.0], "Br3–W(s)": [2.58], "Br5–W(s)": [2.7, 2.77], "C6–W(s)": [2.23]}, "own_bonds_Å": {"W1–Br2": 2.86, "W1–Br3": 2.65, "W1–Br4": 2.6, "W1–Br5": 2.71, "W1–C6": 2.49, "W1–H7": 2.05, "C6–H7": 1.15, "C6–H8": 1.1, "C6–H9": 1.13}, "bader_charge_e": -1.47, "bader_charges_e": {"W1": 0.86, "Br2": -0.45, "Br3": -0.45, "Br4": -0.52, "Br5": -0.44, "C6": -0.49, "H7": 0.01, "H8": 0.03, "H9": -0.02}, "work_function_eV": {"clean": 5.02, "with_it": 5.25}, "d_band_centre_of_the_bonded_atoms_when_clean_eV": 0.0, "largest_move_of_a_slab_atom_Å": 0.17, "wavenumbers_cm-1": "14 17 45 53 72 79 86 97 111 121 138 145 153 165 178 194 233 403 433 624 658 1247 1289 1382 2436 2590 2918", "structure_Å": "W1 0.00 0.00 2.11; Br2 1.38 2.50 2.24; Br3 1.99 -1.64 2.74; Br4 -0.05 0.22 4.70; Br5 -1.91 -1.90 2.39; C6 -1.94 1.56 2.10; H7 -1.21 1.40 2.98; H8 -2.88 1.17 2.52; H9 -1.97 2.69 2.22; W(s) -0.61 -1.72 0.03; W(s) -1.50 0.89 0.02; W(s) 2.10 -1.64 0.16; W(s) 1.28 0.94 -0.01; W(s) 0.31 3.56 0.00; W(s) 3.11 3.49 0.00; W(s) -3.36 -1.67 0.04"}}, "notes": ["Past the top further bonds part, to give WBr2* + CH3* + 2 Br*, so the path doesn't end at the equation's products, and any backward rate follows only from detailed balance."], "doubts": ["Some of these results are doubtful; see the notes after them."], "notes_on_the_results": {"doubts": ["On a rigid slab the saddle has no imaginary mode, so its lowest one is left out of the rates."]}, "run_times": ["a search for a fragment's poses with the learned potential PET-MAD (73 atoms): 516 s on 16 vCPUs (Intel Xeon).", "a search for a step's saddles with the learned potential PET-MAD (73 atoms): 3,372 s on 16 vCPUs (AMD EPYC).", "rev-vdW-DF2 search for a saddle and its ends in our DFT code, with the learned potential PET-MAD choosing the steps, 2 runs (73 atoms): 1,022 to 1,105 s each on 16 vCPUs (AMD EPYC, Intel Xeon).", "rev-vdW-DF2 relaxation of a slab in our DFT code (64 atoms): 78 s on 16 vCPUs (Intel Xeon).", "rev-vdW-DF2 single point on a slab in our DFT code, with a search for lower electronic states, 3 runs (64 to 73 atoms): 122 to 365 s each on 16 vCPUs (AMD EPYC, Intel Xeon).", "r²SCAN+rVV10 single point on a slab in our DFT code, with a search for lower electronic states, 2 runs (64 to 73 atoms): 133 to 151 s each on 16 vCPUs (AMD EPYC).", "optB88-vdW single point on a slab in our DFT code, with a search for lower electronic states, 2 runs (64 to 73 atoms): 45 to 163 s each on 16 vCPUs (AMD EPYC, Intel Xeon).", "RPBE single point on a slab in our DFT code, with a search for lower electronic states, 2 runs (64 to 73 atoms): 29 to 68 s each on 16 vCPUs (AMD EPYC).", "searches for saddles and their ends with a learned potential, and not DFT (73 atoms): 40 s on one shared H100.", "rev-vdW-DF2 force constants of an adsorbate by finite differences in our DFT code, 2 runs (73 atoms): 1,798 to 2,880 s each on 16 vCPUs (Intel Xeon)."]}